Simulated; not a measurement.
{"formula": "CaNi3Sn2", "space_group": "P6_3/mmc", "property": "plasma frequency and Fermi velocity", "method": {"name": "r²SCAN", "program": "The DFT code and BoltzTraP2 26.3.1", "known_error": "In our tests on 28 metals, its plasma frequencies missed the measured ones by 13% in the median and were mostly too high, most of all in the magnets Fe and FeSn, at 1.7 and 2.6 times the measured."}, "notes": ["BoltzTraP2 interpolated the bands from 208 irreducible k-points. The sums over the Fermi surface are at 300 K, without spin–orbit coupling. The plasma frequency is Drude's, unscreened. All electrons are taken to have one mean free path λ, which isn't calculated. Correlations that make electrons heavier are left out."], "values": {"plasma_frequency_eV": 4.62, "rms_fermi_velocity_1e5_m_per_s": 5.59, "resistivity_times_mean_free_path_1e-16_ohm_m2": 13.9, "lowest_plasma_frequency_eV": 1.93, "highest_plasma_frequency_eV": 5.49, "resistivity_times_mean_free_path_along_best_axis_1e-16_ohm_m2": 10.3, "resistivity_times_mean_free_path_along_worst_axis_1e-16_ohm_m2": 48.8}, "structure": {"cell": {"a": 4.214, "c": 14.27}, "sites": [["Ca", "2b", 0, 0, 0.25], ["Ni", "2a", 0, 0, 0], ["Ni", "4f", "1/3", "2/3", 0.0721], ["Sn", "4f", "1/3", "2/3", 0.6042]], "relaxed_in": "r²SCAN", "starting_structure": "a calculated one from the Alexandria database"}, "ground_state": {"method": "r²SCAN", "program": "dft", "energy_above_hull_meV_per_atom": 50, "magnetic_order": "none"}, "notes_on_the_results": {"notes": ["The plasma frequency is 5.49 eV in the ab plane and 1.93 along c, with a root mean square of 4.62. On their own k-mesh, these sums have 0.48 states per eV and atom at the Fermi level.", "The resistivity times λ is 10.3 × 10⁻¹⁶ Ω m² in the ab plane and 48.8 along c, with a harmonic mean of 13.9."]}, "run_times": {"this_property": ["r²SCAN single point with band energies (12 atoms, 300 k-points, bands at 48 k-points): 28 s on 4 vCPUs (Intel Xeon).", "r²SCAN single point with band energies, 4 runs (12 atoms, 300 k-points): from 9 s (bands at 90 k-points) to 31 s (bands at 320 k-points) on 16 vCPUs (AMD EPYC), summing to 82 s.", "BoltzTraP2, band interpolation and Boltzmann transport, 3 runs (12 atoms, 9 bands): from 9 s (208 irreducible k-points) to 15 s (48 irreducible k-points) on 4 vCPUs (Intel Xeon), summing to 36 s.", "Together these used 26 vCPU-minutes."]}}